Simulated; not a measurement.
{"formula": "TiVC2", "space_group": "R-3m", "property": "relaxed structure and formation energy", "method": {"name": "r²SCAN", "program": "dft", "known_error": "On alloys and other crystals with few anions or none in our tests, it missed measured formation enthalpies by 0.05 eV per atom and volumes by 1.5% on average. Its competing phases and elements may have used one too. Put on one zero, their energies agreed within 0.13 meV per atom in nine of ten, but about one magnetic run in fifty ended in another state."}, "notes": ["A learned potential took the relaxation's first steps, and DFT finished it. No distortion of lower symmetry was looked for, except any that an order of spins or orbitals brings, so the crystal may be unstable against one.", "The hull is built from a list of measured and predicted phases of these elements, in the same method. Most of those were relaxed by a learned potential and then loosely by DFT, which in a few left the potential's cell as it was.", "In our tests the cohesive energies of 22 transition metals missed by 0.4 eV per atom on average, and a compound carries its elements' errors in proportion.", "The states at the Fermi level are averaged over about 0.1 eV.", "The formation energy is relative to ω-Ti (lower in r²SCAN than its usual form), bcc V and graphite.", "Our list of phases has no other structure of this formula, so none was compared.", "The relaxed crystal is itself among the listed phases, one from the Materials Project."], "structure": {"cell": {"a": 2.989, "c": 14.685}, "sites": [["Ti", "3a", 0, 0, 0], ["V", "3b", 0, 0, 0.5], ["C", "6c", 0, 0, 0.2469]], "relaxed_in": "r²SCAN", "before_relaxation": {"source": "a calculated one from the Materials Project", "space_group": "R-3m", "cell": {"a": 2.997, "c": 14.735}, "sites": [["Ti", "3a", 0, 0, 0], ["V", "3b", 0, 0, 0.5], ["C", "6c", 0, 0, 0.2469]]}}, "values": {"formation_energy_eV_per_atom": -0.768, "energy_above_hull_meV_per_atom": 25, "cohesive_energy_eV_per_atom": 6.91, "band_gap_eV": 0.0, "states_at_fermi_level_per_eV_per_atom": 0.4, "unenhanced_sommerfeld_coefficient_mJ_per_K2_per_mol_of_atoms": 0.93, "density_g_per_cm3": 5.39, "volume_Å3_per_atom": 9.47, "magnetic_order": "none", "dimensions_of_bonding": 3, "is_polar": false, "nearest_neighbours_Å": {"V–C": 2.09, "Ti–C": 2.14}, "neighbours": {"Ti": "6 C at 2.14 Å, 6 Ti at 2.99 Å and 6 V at 2.99 Å [TiC₆ octahedron]", "V": "6 C at 2.09 Å, 6 V at 2.99 Å and 6 Ti at 2.99 Å [VC₆ octahedron]", "C": "3 V at 2.09 Å and 3 Ti at 2.14 Å"}, "lowest_mixture_of_other_formulas": [{"formula": "TiC", "space_group": "Fm-3m", "share_of_atoms": 0.5, "formation_energy_eV_per_atom": -0.98, "structure_is_from": "the Materials Project"}, {"formula": "V6C5", "space_group": "P3_112", "share_of_atoms": 0.458, "formation_energy_eV_per_atom": -0.662, "structure_is_from": "the Materials Project"}, {"formula": "C", "share_of_atoms": 0.042}], "energy_above_that_mixture_meV_per_atom": 25}, "notes_on_the_results": {"notes": ["No lower state came from starting with parallel or opposed spins."]}, "run_times": {"relaxation_and_ground_state": ["r²SCAN single point, 8 runs: from 4 s (4 atoms, 256 k-points, spin-polarised) to 15 s (8 atoms, 432 k-points, spin-polarised, light settings) on 4 vCPUs, summing to 59 s.", "r²SCAN relaxation, 2 runs (4 atoms): 10 s (1,323 k-points, 8 steps) and 12 s (5,324 k-points, 4 steps) on 4 vCPUs.", "r²SCAN single point with band energies (4 atoms, 1,323 k-points, bands at 522 k-points): 11 s on 4 vCPUs (Intel Xeon 6975P-C).", "Together these used 6.1 vCPU-minutes."]}}